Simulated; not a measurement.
{"formula": "RbF·H2O", "space_group": "Pnma", "property": "surface energy and band edges", "of": {"face": "(1 0 1)", "termination": "F, with RbH2 at 0.93 Å beneath it as cut"}, "method": {"name": "r²SCAN on a slab, with HSE06 for the band edges that are marked so", "program": "dft", "known_error": "In our tests on ten faces, ionisation energies were on average 0.4 eV off in HSE06 and 0.8 in r²SCAN, and up to 1.1 and 1.7 too low (MgO), and seven faces' affinities 0.3 and 0.4 eV off on average, and up to 0.9 and 1.2; the surface energy is untested."}, "notes": ["The band edges are the crystal's own, and leave out the face's states in the gap.", "The cut breaks 12.5 Rb–F (2.83 to 2.85 Å) bonds per nm², besides 12.5 Rb–O (3.47 to 3.49 Å) contacts, for the two new faces together.", "The slab is bare and stoichiometric. A learned potential (PET-OMat) chose its cut and starting positions, from which r²SCAN relaxed it, with its middle held. A reconstruction may have been missed.", "The remaining notes are on the crystal's structure and ground state.", "The gap in r²SCAN is typically 20 to 30% too narrow, by our tests."], "caution": "Some of these results are doubtful; see the notes after them.", "structure": {"cell": {"a": 7.994, "b": 4.172, "c": 8.284}, "sites": [["Rb", "4c", 0.2406, 0.25, 0.0472], ["O", "4c", 0.4942, 0.25, 0.7977], ["H", "8d", 0.0325, 0.0621, 0.7647], ["F", "4c", 0.398, 0.25, 0.3595]], "relaxed_in": "r²SCAN", "starting_structure": "a calculated one from the Materials Project", "slab": {"atoms": 60, "thickness_A": 17.3, "surface_cell": {"a": 4.17, "b": 11.51, "gamma": 90.0}}}, "values": {"surface_energy_J_per_m2": 0.26, "ionisation_energy_eV": 7.36, "electron_affinity_eV": 1.06, "ionisation_energy_hse06_eV": 8.33, "electron_affinity_hse06_eV": 0.83, "gap_at_face_eV": 5.9, "filled_surface_states_above_valence_top_eV": 0.41, "tensile_surface_stress_averaged_over_directions_N_per_m": 0.2, "outer_atoms_move_out_from_slab_middle_A": {"F": -0.21}}, "ground_state": {"method": "r²SCAN", "program": "dft", "energy_above_hull_meV_per_atom": 0, "magnetic_order": "none"}, "notes_on_the_results": {"notes": ["The gap is wider than any in our tests, so the band edges may be off by more than in those.", "Another cut of this face gives 0.19 J/m²."]}, "run_times": {"this_property": ["The learned potential PET-OMat, first guess at the structure, which DFT may not use (20 atoms): 8 s on 4 vCPUs (Intel Xeon).", "The learned potential PET-OMat, screening and relaxations of candidate slabs, 3 runs (at most 128 atoms): from 89 s (1 face) to 15 min (13 faces) on 16 vCPUs (AMD EPYC), summing to 20 min.", "r²SCAN relaxation in a fixed cell, 10 runs (cell with vacuum): from 20 s (60 atoms, 8 k-points, 3 steps) to 55 s (100 atoms, 6 k-points, 4 steps) on 16 vCPUs (Intel Xeon), summing to 5.8 min.", "r²SCAN single point, 10 runs (cell with vacuum): from 10 s (40 atoms, 15 k-points) to 39 s (100 atoms, 9 k-points) on 16 vCPUs (Intel Xeon), summing to 4.0 min.", "r²SCAN single point, 8 runs: from 10 s (20 atoms, 50 k-points) to 45 s (40 atoms, 15 k-points, cell with vacuum) on 4 vCPUs (Intel Xeon), summing to 2.9 min.", "r²SCAN single point with band energies, 5 runs (cell with vacuum): from 53 s (60 atoms, 10 k-points, bands at 21 k-points) to 84 s (100 atoms, 9 k-points, bands at 14 k-points) on 16 vCPUs (Intel Xeon), summing to 5.4 min.", "r²SCAN single point with band energies (20 atoms, 45 k-points, bands at 1 k-point): 9 s on 4 vCPUs (Intel Xeon).", "HSE06 single point with band energies (20 atoms, 45 k-points, bands at 1 k-point): 19 s on 16 vCPUs (Intel Xeon).", "HSE06 single point, 5 runs (cell with vacuum): from 30 s (40 atoms, 6 k-points) to 1.9 min (60 atoms, 4 k-points) on 16 vCPUs (Intel Xeon), summing to 5.3 min.", "Together these used 11 vCPU-hours.", "These runs were for 5 cuts of its faces together."]}}